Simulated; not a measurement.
{"formula": "CoPdPtAu", "space_group": "P4mm", "property": "Mössbauer parameters", "of": {"nucleus": "197Au"}, "method": {"name": "r²SCAN", "program": "dft", "known_error": "Those of linear gold(I) were 11 to 38% too small, and those of square-planar gold(III) up to 1.9 mm/s off, most of all where the measured one is near zero. These runs use the DFT code's usual PAW data, as the ground state did."}, "notes": ["The hyperfine field rests on the calculated magnetic order, leaves out its orbital and dipolar parts, which can be as large, and isn't given as a value. It has hardly been tested at this nucleus, and may be several times off.", "Spin–orbit coupling is left out, which can move the gradients at and beside Pt and Au. In our tests it moved some heavy elements' by next to nothing, and Bi's in Bi₂Se₃ by over half.", "The gradients are those of the magnetic state, whose order, uneven filling of the orbitals or slight distortion can give a site a gradient or an asymmetry that the structure's symmetry forbids.", "The remaining notes are on the crystal's structure and ground state.", "r²SCAN puts the magnetic metals Cr, Fe and Co too low in energy beside many of their compounds, so one that has been made can seem unstable, most of all where that element is among its competing phases.", "r²SCAN can give a metal moments that are too large, or that the real one lacks, and can choose the wrong order."], "caution": "The crystal's structure or ground state is in some doubt; see the notes after the results.", "values": {"sites": {"Au": {"isomer_shift_mm_per_s": null, "quadrupole_splitting_mm_per_s": 0.08, "Vzz_1e21_V_per_m2": 0.78, "asymmetry": 0, "Vzz_axis": "along c", "contact_hyperfine_field_T": null}}}, "structure": {"cell": {"a": 2.789, "c": 7.648}, "sites": [["Co", "1a", 0, 0, 0], ["Pd", "1b", 0.5, 0.5, 0.2235], ["Pt", "1b", 0.5, 0.5, 0.781], ["Au", "1a", 0, 0, 0.4978]], "relaxed_in": "r²SCAN", "starting_structure": "a calculated one from the Alexandria database"}, "ground_state": {"method": "r²SCAN", "program": "dft", "energy_above_hull_meV_per_atom": 73, "magnetic_order": "antiferromagnetic", "kind_of_order_is_decided_in_this_method": false}, "notes_on_the_results": {"notes": ["The parameters are for atoms at rest. Velocities are for the γ ray of 77.3 keV. The splitting has the sign of eQVzz, for the ground level's tabulated quadrupole moment Q of +547 mb (Stone, IAEA, INDC(NDS)-0833, 2021).", "At Au the isomer shift comes out as +0.09 mm/s.", "At Au, a coarser mesh of k-points changes the quadrupole splitting by 0.02 mm/s.", "At Au the calculation gives a contact hyperfine field of size 11.7 T.", "The isomer shift is against a source in Pt, from the density at the nucleus by a straight line that is fitted to the measured shifts of 12 sites. It misses those by nearly a fifth of their range, so the shift isn't given as a value.", "The remaining notes are on the crystal's structure and ground state.", "The magnetic order is undecided, since the lowest states are too close to rank with confidence.", "Against the structure on which the magnetic orders were first compared, the lowest one's relaxation strains the crystal by up to 1.8%."]}, "run_times": {"this_property": ["r²SCAN single point with electric field gradients (8 atoms, 3,528 k-points, spin-polarised): 95 s on 16 vCPUs (Intel Xeon).", "r²SCAN single point with electric field gradients on a coarser k-mesh as a check (8 atoms, 1,536 k-points, spin-polarised): 2.0 min on 4 vCPUs (Intel Xeon).", "Together these used 33 vCPU-minutes."]}}